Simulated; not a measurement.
{"formula": "FeNiSi2", "space_group": "Cm", "property": "Bader charges", "method": {"name": "r²SCAN, with Bader's analysis of the density", "program": "our DFT code", "known_error": "In our tests on over 100 crystals, our DFT code's and VASP's mean charges of an element differed by 0.01 e in the median, and by about 0.3 e at most, in perchlorates, where our DFT code's match a calculation with all the electrons."}, "notes": ["A Bader charge is not an oxidation state: in a salt it's usually smaller, and in an alloy it also counts how the atoms share the space.", "Our own script averages the atoms' charges, and gives any maximum of the density on a bond between two like atoms of a non-metal or metalloid to those atoms.", "Electrons between the atoms, as in an electride, count as an atom's unless the density has a maximum there.", "The remaining notes are on the crystal's structure and ground state.", "r²SCAN puts the magnetic metals Cr, Fe and Co too low in energy beside many of their compounds, so one that has been made can seem unstable, most of all where that element is among its competing phases.", "r²SCAN can give a metal moments that are too large, or that the real one lacks, and can choose the wrong order."], "values": {"mean_charges_e": {"Fe": -0.32, "Ni": -0.53, "Si": 0.43}, "mean_basin_volumes_Å3": {"Fe": 11.0, "Ni": 11.3, "Si": 10.6}}, "structure": {"cell": {"a": 8.138, "b": 2.843, "c": 3.892, "beta": 105.24}, "sites": [["Fe", "2a", 0, 0, 0], ["Ni", "2a", 0.2318, 0, 0.6139], ["Si", "2a", 0.4929, 0, 0.4834], ["Si", "2a", 0.7337, 0, 0.1173]], "relaxed_in": "r²SCAN", "starting_structure": "a calculated one from the Alexandria database"}, "ground_state": {"method": "r²SCAN", "program": "our DFT code", "energy_above_hull_meV_per_atom": 71, "magnetic_order": "antiferromagnetic"}, "notes_on_the_results": {"notes": ["The remaining notes are on the crystal's structure and ground state.", "The crystal lies 71 meV per atom above another structure of this formula, one from our own calculations in space group R3."]}, "run_times": {"this_property": ["Our DFT code, r²SCAN single point with Bader charges (8 atoms, 2,720 k-points, spin-polarised): 2.1 min on 16 vCPUs (AMD EPYC)."]}}